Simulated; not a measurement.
{"formula": "LaAuSn", "space_group": "P-6m2", "property": "band gap", "method": {"name": "HSE06, without phonons or spin–orbit coupling", "program": "dft", "known_error": "In our tests HSE06 closed several narrow gaps, of up to 0.3 eV, and an optical one of 0.75 eV. A zero can also be false where the real crystal has a lower symmetry."}, "structure": {"cell": {"a": 4.707, "c": 4.187}, "sites": [["La", "1a", 0, 0, 0], ["Au", "1d", "1/3", "2/3", 0.5], ["Sn", "1f", "2/3", "1/3", 0.5]], "relaxed_in": "r²SCAN", "starting_structure": "a calculated one from the Alexandria database"}, "values": {"band_gap_eV": 0.0, "band_gap_with_spin_orbit_eV": null}, "ground_state": {"method": "r²SCAN", "program": "dft", "energy_above_hull_meV_per_atom": 50, "band_gap_eV": 0.0, "band_gap_with_spin_orbit_eV": 0.0, "magnetic_order": "none"}, "notes_on_the_results": {"notes": ["HSE06 with spin–orbit coupling wasn't run, since so plain a metal would have no gap with it either.", "The remaining notes are on the crystal's structure and ground state.", "The crystal's relaxation began in space group Imm2 with 6 atoms in the primitive cell, and ended within 0.03 Å of the higher symmetry of space group P-6m2.", "The crystal lies 50 meV per atom above another structure of this formula, one from the Materials Project in space group P6_3mc."]}, "run_times": {"this_property": ["HSE06 single point with band energies (3 atoms, 252 k-points, bands at 9 k-points): 10 s on 16 vCPUs (AMD EPYC)."]}}